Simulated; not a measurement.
{"formula": "BaIr2B2", "space_group": "I4/mmm", "property": "Seebeck coefficient against doping and temperature", "of": {"carriers": "holes"}, "method": {"name": "Boltzmann equation at a constant relaxation time, on r²SCAN's bands with spin–orbit coupling", "program": "The DFT code and BoltzTraP2 26.3.1", "known_error": "In our tests on six undoped semimetals at 300 K, it had the wrong sign in four, and missed the measured coefficients by 9 to 177 μV/K. In later tests with the DFT code on ScAs and WSi₂, whose bands overlap by over 1 eV, it had the right signs, and missed their small coefficients by up to 7 μV/K. Our only test on a doped crystal whose bands overlap by over 0.1 eV in r²SCAN was Cu₃SbSe₄, which is really a semiconductor, and there it missed measured coefficients by up to 340 μV/K."}, "notes": ["Each mass is that of one parabolic band with as many holes and the same conductivity or Seebeck coefficient. Those are of the holes alone, and count the undoped crystal's own among them.", "The values without an axis are for grains of all orientations side by side.", "While one sign of carrier conducts, the coefficient depends on how the relaxation time changes with energy, and not on its length. The second set of values has scattering in proportion to the density of states, which in doped crystals missed measurements by more, nearly always falling short, and sometimes had the wrong sign. Among undoped semimetals it had the measured sign in CoSi, NbP, NbAs, TaAs and ScAs, but on r²SCAN's bands not in Fe₂VAl.", "Doping only moves the Fermi level in the static crystal's bands, which is crude at 10²¹ per cm³. Phonon drag and polarons are left out, and whether the crystal can be so doped or so heated isn't calculated."], "caution": "Some of these results are doubtful; see the notes after them.", "structure": {"cell": {"a": 3.936, "c": 11.466}, "sites": [["Ba", "2a", 0, 0, 0], ["Ir", "4d", 0, 0.5, 0.25], ["B", "4e", 0, 0, 0.3174]], "relaxed_in": "r²SCAN", "starting_structure": "a calculated one from the Materials Project"}, "values": {"net_doping_per_cm3": [1e+18, 1e+19, 1e+20, 1e+21], "seebeck_coefficient_microvolt_per_K": {"300 K": [5, 5, 5, 4], "600 K": [10, 10, 10, 9], "900 K": [10, 10, 11, 13]}, "seebeck_coefficient_with_scattering_by_density_of_states_microvolt_per_K": {"300 K": [3, 3, 3, -1], "600 K": [7, 7, 6, 0], "900 K": [9, 9, 8, 2]}, "seebeck_coefficient_by_axis_microvolt_per_K": {"a": {"300 K": [10, 10, 9, 8], "600 K": [19, 19, 19, 17], "900 K": [23, 23, 24, 24]}, "c": {"300 K": [-11, -11, -11, -14], "600 K": [-24, -24, -24, -28], "900 K": [-37, -37, -38, -42]}}, "conductivity_over_relaxation_time_1e18_per_ohm_m_s": {"300 K": [200, 200, 200, 210], "600 K": [200, 200, 200, 210], "900 K": [200, 200, 200, 210]}, "conductivity_over_relaxation_time_by_axis_1e18_per_ohm_m_s": {"a": {"300 K": [240, 240, 240, 260], "600 K": [230, 230, 240, 260], "900 K": [240, 240, 240, 260]}, "c": {"300 K": [130, 130, 130, 110], "600 K": [130, 130, 130, 110], "900 K": [130, 130, 130, 110]}}, "undoped_seebeck_coefficient_microvolt_per_K": {"300 K": 5, "600 K": 10, "900 K": 10}, "undoped_seebeck_coefficient_with_scattering_by_density_of_states_microvolt_per_K": {"300 K": 3, "600 K": 7, "900 K": 9}, "undoped_seebeck_coefficient_by_axis_microvolt_per_K": {"a": {"300 K": 10, "600 K": 19, "900 K": 23}, "c": {"300 K": -11, "600 K": -24, "900 K": -37}}, "undoped_conductivity_over_relaxation_time_1e18_per_ohm_m_s": {"300 K": 200, "600 K": 200, "900 K": 200}, "undoped_conductivity_over_relaxation_time_by_axis_1e18_per_ohm_m_s": {"a": {"300 K": 240, "600 K": 230, "900 K": 240}, "c": {"300 K": 130, "600 K": 130, "900 K": 130}}, "undoped_carriers_of_each_sign_per_cm3": {"300 K": 1.2e+21, "600 K": 1.3e+21, "900 K": 1.4e+21}, "fermi_level_below_the_valence_band_top_eV": {"300 K": [0.41, 0.41, 0.42, 0.49], "600 K": [0.41, 0.41, 0.42, 0.49], "900 K": [0.41, 0.41, 0.42, 0.49]}, "conductivity_mass_in_electron_masses": {"300 K": [0.3, 0.3, 0.3, 0.37], "600 K": [0.32, 0.32, 0.32, 0.38], "900 K": [0.35, 0.35, 0.35, 0.41]}, "seebeck_mass_in_electron_masses": {"300 K": [0.86, 0.86, 0.85, 0.83], "600 K": [0.95, 0.95, 0.95, 0.92], "900 K": [1.0, 1.0, 1.0, 0.98]}, "highest_power_factor_over_relaxation_time_1e10_W_per_m_K2_s": {"300 K": 0.55, "600 K": 1.9, "900 K": 3.3}, "doping_at_that_power_factor_per_cm3": {"300 K": 1e+17, "600 K": 1e+17, "900 K": 1e+21}, "seebeck_coefficient_at_that_power_factor_microvolt_per_K": {"300 K": 5, "600 K": 10, "900 K": 13}, "overlap_of_these_bands_eV": 0.99}, "ground_state": {"method": "r²SCAN", "program": "dft", "energy_above_hull_meV_per_atom": 0, "magnetic_order": "none"}, "notes_on_the_results": {"notes": ["The undoped crystal's own electrons and holes change the coefficient by 10 μV/K or more up to 10²¹ per cm³ at 300 K, up to 10²¹ at 600 K and up to 10²¹ at 900 K, and the second set's often at heavier doping and lower temperature too. Those values hang on the overlap, and on giving electrons and holes the same relaxation time. r²SCAN can close a real gap. HSE06 gives these bands no gap.", "The bands have an overlap of 0.99 eV, against an overlap of 0.83 eV without spin–orbit coupling. A narrow gap or an overlap can change much with the method, and these results with it.", "Within 0.3 eV of their top, the valence bands have maxima at the zone-boundary point k = (0, 0, 1) (one valley) and at a point near k = (0.45, 0, 0.01) (4 valleys, 0.14 eV lower). Here k is in the reciprocal axes of the conventional cell. Valleys with a barrier of under 15 meV between them count as one.", "BoltzTraP2 interpolated the bands from 795 k-points that symmetry leaves distinct, and misses further points in and around the overlap by about 2 meV.", "If the real crystal has a gap, even HSE06 may leave it too narrow or closed, since the structure was relaxed without one, which can move the bonds that set it.", "The undoped values hang on the overlap, and the coefficient above all on the assumption that electrons and holes have the same relaxation time.", "The highest power factor is sought among the dopings of 10¹⁷ to 10²¹ per cm³ that give the coefficient the carriers' own sign, and leave the Fermi level within 0.5 eV of the overlap. At 300, 600 and 900 K it is still rising at one of those limits. At 300, 600 and 900 K its coefficient is under 100 μV/K in size, so the carriers' own conduction of heat would leave a poor thermoelectric."]}, "run_times": {"this_property": ["r²SCAN+SOC single point with band energies, 4 runs (5 atoms, 576 k-points): from 10 s (bands at 48 k-points) to 20 s (bands at 263 k-points) on 16 vCPUs (AMD EPYC), summing to 64 s.", "BoltzTraP2, band interpolation and Boltzmann transport (5 atoms, 7 bands, 795 irreducible k-points): 35 s on 4 vCPUs (AMD EPYC).", "BoltzTraP2, band interpolation and search for valleys (5 atoms, 7 bands, 795 irreducible k-points): 31 s on 4 vCPUs (AMD EPYC).", "Together these used 21 vCPU-minutes."]}}